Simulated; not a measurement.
{"formula": "YAlO3", "space_group": "Cmcm", "property": "surface energy and band edges", "of": {"face": "(0 1 0)", "termination": "2 Al, with 2 O at 0.08 Å beneath it as cut"}, "method": {"name": "r²SCAN on a slab, with HSE06 for the band edges that are marked so", "program": "dft", "known_error": "In our tests on ten faces, ionisation energies were on average 0.4 eV off in HSE06 and 0.8 in r²SCAN, and up to 1.1 and 1.7 too low (MgO), and seven faces' affinities 0.3 and 0.4 eV off on average, and up to 0.9 and 1.2; the surface energy is untested."}, "notes": ["The band edges are the crystal's own, and leave out the face's states in the gap.", "The cut breaks 10.3 Y–O (2.24 to 2.45 Å) and 3.4 Al–O (1.77 Å) bonds per nm², for the two new faces together.", "The slab is bare and stoichiometric. A learned potential (PET-OMat) chose its cut and starting positions, from which r²SCAN relaxed it, with its middle held. A reconstruction may have been missed.", "The remaining notes are on the crystal's structure and ground state.", "The gap in r²SCAN is typically 20 to 30% too narrow, by our tests."], "caution": "Some of these results are doubtful; see the notes after them.", "structure": {"cell": {"a": 11.502, "b": 6.621, "c": 10.081}, "sites": [["Y", "4a", 0, 0, 0], ["Y", "8e", 0.3309, 0, 0], ["Al", "4c", 0, 0.3917, 0.25], ["Al", "8g", 0.1353, 0.8013, 0.25], ["O", "4c", 0, 0.9286, 0.25], ["O", "8f", 0, 0.3135, 0.0836], ["O", "8g", 0.1293, 0.5346, 0.25], ["O", "16h", 0.1775, 0.156, 0.588]], "relaxed_in": "r²SCAN", "starting_structure": "a calculated one from the Materials Project", "slab": {"atoms": 180, "thickness_A": 19.9, "surface_cell": {"a": 10.08, "b": 11.5, "gamma": 90.0}}}, "values": {"surface_energy_J_per_m2": 1.11, "ionisation_energy_eV": 6.84, "electron_affinity_eV": 2.12, "ionisation_energy_hse06_eV": 7.56, "electron_affinity_hse06_eV": 1.81, "gap_at_face_eV": 4.3, "filled_surface_states_above_valence_top_eV": 0.2, "empty_surface_states_below_conduction_bottom_eV": 0.22, "tensile_surface_stress_averaged_over_directions_N_per_m": 2.2, "outer_atoms_move_out_from_slab_middle_A": {"Al": -0.8}}, "ground_state": {"method": "r²SCAN", "program": "dft", "energy_above_hull_meV_per_atom": 76, "magnetic_order": "none"}, "notes_on_the_results": {"notes": ["Relaxing forms new Al–O bonds of 1.82 Å in place of severed ones.", "It moves O atoms by up to 1.3 Å, so the values are of a face that has rearranged, and may no longer end as it was cut.", "The remaining notes are on the crystal's structure and ground state.", "The crystal lies 76 meV per atom above another structure of this formula, one from the Materials Project in space group Pnma."]}, "run_times": {"this_property": ["The learned potential PET-OMat, first guess at the structure, which DFT may not use (30 atoms): 13 s on 4 vCPUs (AMD EPYC).", "The learned potential PET-OMat, screening and relaxations of candidate slabs, 4 runs: from 3.5 min (at most 128 atoms, 1 face) to 18 min (at most 128 atoms, 13 faces) on 16 vCPUs, summing to 30 min.", "r²SCAN relaxation in a fixed cell, 6 runs (cell with vacuum): from 30 s (90 atoms, 6 k-points, 6 steps) to 2.4 min (180 atoms, 4 k-points, 8 steps) on 16 vCPUs (Intel Xeon), summing to 6.4 min.", "r²SCAN single point, 8 runs (cell with vacuum): from 16 s (60 atoms, 4 k-points) to 65 s (180 atoms, 4 k-points) on 16 vCPUs (Intel Xeon), summing to 4.8 min.", "r²SCAN single point, 4 runs: from 29 s (30 atoms, 32 k-points) to 48 s (60 atoms, 4 k-points, cell with vacuum) on 4 vCPUs (Intel Xeon), summing to 2.5 min.", "r²SCAN single point with band energies, 3 runs (cell with vacuum): from 81 s (90 atoms, 8 k-points, bands at 14 k-points) to 3.6 min (180 atoms, 4 k-points, bands at 12 k-points) on 16 vCPUs (Intel Xeon), summing to 6.8 min.", "r²SCAN single point with band energies, 2 runs (30 atoms, bands at 1 k-point): 18 s (18 k-points) and 22 s (24 k-points) on 4 vCPUs (Intel Xeon).", "HSE06 single point with band energies (30 atoms, 18 k-points, bands at 1 k-point): 22 s on 16 vCPUs (Intel Xeon).", "HSE06 single point, 3 runs (4 k-points, cell with vacuum): from 62 s (60 atoms) to 4.9 min (120 atoms) on 16 vCPUs (Intel Xeon), summing to 7.6 min.", "Together these used 15 vCPU-hours.", "These runs were for 3 cuts of its faces together."]}}